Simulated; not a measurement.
{"formula": "LaAcCuO4", "space_group": "I4mm", "property": "refractive index and optical absorption", "method": {"name": "r²SCAN by independent particles, moved to HSE06's gap, without excitons, local fields, phonons or spin–orbit coupling", "program": "dft", "known_error": "We have no test on magnets, and in our tests on 54 other crystals with direct gaps over 1.2 eV, it missed the refractive index measured below the gap by 3% on average."}, "notes": ["The onsets share the error of HSE06's gap. In our tests on nine magnetic oxides of copper, HSE06's gap was always wider than the measured one, by 1.4 eV on average.", "The remaining notes are on the crystal's structure and ground state.", "r²SCAN can choose the wrong magnetic order, or give one to a crystal that really has none."], "caution": "Some of these results are doubtful; see the notes after them.", "values": {"refractive_index_at_long_wavelengths": 2.18, "electronic_permittivity": 4.75, "refractive_index_at_589_nm": 2.27, "refractive_index_at_589_nm_by_polarisation": {"across c": 2.37, "along c": 2.06}, "birefringence_at_long_wavelengths": 0.221, "birefringence_at_589_nm": 0.308, "abbe_number": 15, "onset_of_direct_absorption_at_1_per_μm_eV": 3.38, "onset_above_band_gap_eV": 0.38, "onset_of_direct_absorption_at_10_per_μm_eV": 3.51, "direct_absorption_at_589_nm_per_μm": 0, "efficiency_of_an_ideal_solar_cell_0.5_μm_thick_by_direct_absorption_percent": 1.6}, "structure": {"cell": {"a": 3.811, "c": 13.521}, "sites": [["La", "2a", 0, 0, 0], ["Cu", "2a", 0, 0, 0.3693], ["Ac", "2a", 0, 0, 0.7234], ["O", "2a", 0, 0, 0.1752], ["O", "2a", 0, 0, 0.5425], ["O", "4b", 0, 0.5, 0.3661]], "relaxed_in": "r²SCAN", "starting_structure": "a calculated one from the Alexandria database"}, "ground_state": {"method": "r²SCAN", "program": "dft", "energy_above_hull_meV_per_atom": 17, "magnetic_order": "antiferromagnetic"}, "notes_on_the_results": {"notes": ["Every transition is moved up by 2.43 eV, which makes the least direct gap 3.36 eV, as in HSE06. The band gap in HSE06 is 3.00 eV, and without phonons nothing is absorbed between the two.", "The transition across r²SCAN's least direct gap is forbidden or nearly so: its Kane energy 2|p|²/m is under 0.01 eV. No transition at that point up to 3.0 eV higher has a mean Kane energy of 1 eV.", "Some polarisation reaches 1 per μm at 3.37 eV, and at 4.26 eV all of them do, a spread of 0.89 eV. By axis, it is first reached at 3.37 eV across c and 4.26 eV along c.", "Up to 10 eV, the mean ε₂, smoothed by 0.1 eV, has peaks of 5.6 at 3.9 eV and 4.5 at 4.4 eV.", "Sunlight (AM1.5G) offers 1.9 mA/cm² above the band gap of 3.00 eV, of which a film 500 nm thick on a mirror, with no reflection at its front, absorbs 0.7 by direct transitions. With only the radiative loss of a perfect absorber with that gap, a film's efficiency would be 1.6%. With so indirect a gap a real film also absorbs with a phonon's help, as silicon does, and could be far more efficient. That is as uncertain as the absorption near the edge.", "The shift exceeds the gap that it corrects, so the strength of the absorption near the edge is uncertain. Where that absorption is strong, the index is uncertain too, even at long wavelengths. In a magnet one shift for all transitions is crude, and those within an ion's own shell, which colour many such crystals, are missing. r²SCAN misplaces the f levels of La, so the transitions from or to them are unreliable.", "The remaining notes are on the crystal's structure and ground state.", "Without a U, the gap in r²SCAN of a compound with moments on an open d shell can be several times too narrow."]}, "run_times": {"this_property": ["HSE06 single point with band energies (14 atoms, 36 k-points, bands at 7 k-points, spin-polarised): 40 s on 32 vCPUs (Intel Xeon).", "r²SCAN single point with independent-particle optics, 2 runs (14 atoms, 200 k-points, spin-polarised): 67 s (1 k-point for the optics, 67 empty bands) and 21 min (91 empty bands, k·p interpolation between the k-points) on 16 vCPUs (Intel Xeon).", "Together these used 6.1 vCPU-hours."]}}